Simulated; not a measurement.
{"formula": "CrSn3Se6", "space_group": "R3", "property": "surface energy and work function", "of": {"face": "(0 1 -1 2)", "terminations": ["Se, with Se at 0.10 Å and Sn at 0.45 Å beneath it as cut", "Se, with Se at 0.39 Å and Sn at 0.60 Å beneath it as cut"]}, "method": {"name": "r²SCAN+rVV10 on a slab", "program": "dft", "known_error": "In our r²SCAN tests on four faces of Fe and Ni, work functions were 0.25 to 1.0 eV too low, and Fe's mean surface energy matched measurement; other magnets' are untested."}, "notes": ["The slab was started in the crystal's magnetic order, and no other was tried at the face.", "The surface stress is rough: in our test on one face of a metal, it went from 0.8 to 1.9 N/m with the mesh and the thickness.", "The moments are sizes, for each element's outermost atoms, however deep those lie. Each is within a sphere whose radius is about 0.4 of its atom's shortest bond, so a change in that bond at the face changes the value by that alone.", "The cut breaks 5.9 Sn–Se (2.71 to 2.81 Å) and 2.0 Cr–Se (2.54 Å) bonds per nm², for the two new faces together.", "The slab's two sides differ, so its energy and stress are their means, and any pair of numbers is in the order of the terminations.", "The slab is bare and stoichiometric. A learned potential (PET-OMat) chose its cut and starting positions, from which r²SCAN+rVV10 relaxed it, with its middle held. A reconstruction may have been missed, and no other thickness was tried.", "The values leave out spin–orbit coupling.", "The remaining notes are on the crystal's structure and ground state.", "Without a U, r²SCAN+rVV10 can turn an insulating sulfide or selenide with moments into a metal, as r²SCAN did GaV₄S₈ in our tests, though most such metals had no gap in HSE06 either.", "r²SCAN+rVV10 can give a metal moments that are too large, or that the real one lacks, and can choose the wrong order."], "caution": "Some of these results are doubtful; see the notes after them.", "structure": {"cell": {"a": 6.834, "c": 18.906}, "sites": [["Cr", "3a", 0, 0, 0], ["Sn", "3a", 0, 0, 0.2023], ["Sn", "3a", 0, 0, 0.4791], ["Sn", "3a", 0, 0, 0.6781], ["Se", "9b", 0.0493, 0.3426, 0.5908], ["Se", "9b", 0.0557, 0.6889, 0.7507]], "relaxed_in": "r²SCAN+rVV10", "starting_structure": "a calculated one from the Alexandria database", "slab": {"atoms": 30, "thickness_A": 15.0, "surface_cell": {"a": 6.83, "b": 7.44, "gamma": 90.0}}}, "values": {"mean_surface_energy_J_per_m2": 0.38, "work_function_eV": [5.03, 5.02], "mean_tensile_surface_stress_averaged_over_directions_N_per_m": 0.3, "outer_atoms_move_out_from_slab_middle_A": [{"Se": -0.13}, {"Se": -0.11}], "moment_within_spheres_of_topmost_atoms_μB": [{"Cr": 2.81}, {"Cr": 2.8}], "their_moment_within_spheres_in_the_crystal_μB": [{"Cr": 2.82}, {"Cr": 2.82}]}, "ground_state": {"method": "r²SCAN+rVV10", "program": "dft", "energy_above_hull_meV_per_atom": 105, "magnetic_order": "ferromagnetic"}, "notes_on_the_results": {"notes": ["The atoms of so soft a crystal can stay where the learned potential left them, with forces under the limit, so the outer atoms' moves are unsure.", "Another cut of this face gives 0.49 J/m², as the mean of its two sides."]}, "run_times": {"this_property": ["The learned potential PET-OMat, first guess at the structure, which DFT may not use (10 atoms): 35 s on 4 vCPUs (AMD EPYC).", "The learned potential PET-OMat, screening and relaxations of candidate slabs, 3 runs (at most 96 atoms): from 65 s (1 face) to 4.1 min (14 faces) on 16 vCPUs (AMD EPYC), summing to 6.5 min.", "r²SCAN+rVV10 relaxation in a fixed cell, 5 runs (spin-polarised, cell with vacuum): from 66 s (20 atoms, 36 k-points, 6 steps) to 7.8 min (40 atoms, 15 k-points, 9 steps) on 16 vCPUs, summing to 22 min.", "r²SCAN+rVV10 single point, 10 runs (spin-polarised): from 42 s (20 atoms, 64 k-points, cell with vacuum) to 8.6 min (40 atoms, 40 k-points, cell with vacuum) on 16 vCPUs, summing to 43 min.", "Together these used 19 vCPU-hours.", "These runs were for 5 cuts of its faces together."]}}